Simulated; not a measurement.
{"formula": "TlAg2LaCl6", "space_group": "R3", "property": "Bader charges", "method": {"name": "r²SCAN+rVV10, with Bader's analysis of the density", "program": "our DFT code", "known_error": "In our tests on over 100 crystals, our DFT code's and VASP's mean charges of an element differed by 0.01 e in the median, and by about 0.3 e at most, in perchlorates, where our DFT code's match a calculation with all the electrons."}, "notes": ["A Bader charge is not an oxidation state: in a salt it's usually smaller, and in an alloy it also counts how the atoms share the space.", "Our own script averages the atoms' charges, and gives any maximum of the density on a bond between two like atoms of a non-metal or metalloid to those atoms.", "The values leave out spin–orbit coupling.", "The remaining notes are on the crystal's structure and ground state.", "r²SCAN+rVV10 puts Cu's and Ag's filled d levels too high, so such a compound's gap is typically 1 to 2 eV too narrow, and can close."], "structure": {"cell": {"a": 7.129, "c": 19.015}, "sites": [["Tl", "3a", 0, 0, 0], ["Ag", "3a", 0, 0, 0.2034], ["Ag", "3a", 0, 0, 0.7187], ["La", "3a", 0, 0, 0.5221], ["Cl", "9b", 0.0197, 0.6842, 0.7895], ["Cl", "9b", 0.0879, 0.3419, 0.2873]], "relaxed_in": "r²SCAN+rVV10", "starting_structure": "a calculated one from the Alexandria database"}, "values": {"mean_charges_e": {"Tl": 0.78, "Ag": 0.62, "La": 2.12, "Cl": -0.69}, "mean_basin_volumes_Å3": {"Tl": 32.3, "Ag": 19.4, "La": 21.5, "Cl": 30.8}}, "ground_state": {"method": "r²SCAN+rVV10", "program": "our DFT code", "energy_above_hull_meV_per_atom": 83, "magnetic_order": "none"}, "notes_on_the_results": {"notes": ["The remaining notes are on the crystal's structure and ground state.", "The crystal's relaxation began in space group P1 with 10 atoms in the primitive cell, and ended within 0.03 Å of the higher symmetry of space group R3."]}, "run_times": {"this_property": ["Our DFT code, r²SCAN+rVV10 single point with Bader charges (10 atoms, 168 k-points): 23 s on 16 vCPUs (Intel Xeon)."]}}